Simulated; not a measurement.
{"material": "amorphous Ta₆₀La₂₄Al₁₆ oxide", "nominal_atomic_percent": {"Al": 5.16, "La": 7.74, "O": 67.74, "Ta": 19.35}, "how_its_cells_were_made": "The learned potential PET-MAD-S 1.6 cooled 6 melts of about 99 atoms (starting temperature 3900 to 4400 K) at 85 to 97 K/ps, with its pressure corrected to DFT's, to 45% of their starting temperature, and then to 300 K in a few ps. VASP, in r²SCAN+rVV10 without spin, then relaxed each glass's atoms and volume at 0 K. Springs kept the hot anions from pairing. So fast a quench leaves more disorder than a real glass has, and the composition may really crystallise or unmix.", "cell": "Number 3 of 6. One cell's values scatter about the glass's.", "atoms_in_the_cell": {"Al": 5, "La": 7, "O": 68, "Ta": 20}, "structure": {"method": "A learned potential's quench, last relaxed in r²SCAN+rVV10 by our DFT code.", "cubic_cell_side_angstrom": 11.097, "positions_angstrom": {"Al": [[4.96, 7.67, 10.56], [0.69, 8.43, 9.45], [6.65, 2.33, 4.58], [4.55, 10.67, 5.32], [5.43, 4.23, 6.58]], "La": [[2.05, 2.06, 5.67], [9.15, 3.29, 6.36], [2.18, 10.45, 0.53], [6.0, 10.85, 10.85], [0.4, 2.51, 0.6], [2.47, 5.32, 8.37], [0.43, 6.48, 0.87]], "O": [[5.39, 10.8, 6.88], [7.67, 7.28, 1.7], [7.95, 10.17, 8.12], [4.6, 8.99, 0.66], [4.18, 5.47, 6.53], [2.28, 1.45, 1.84], [10.74, 10.63, 3.34], [2.77, 3.09, 7.58], [7.06, 5.04, 6.36], [2.93, 3.29, 3.82], [5.33, 3.0, 5.43], [1.9, 9.6, 8.93], [8.14, 3.18, 4.05], [8.25, 9.93, 0.31], [9.66, 3.25, 1.98], [6.72, 7.92, 10.33], [10.94, 7.95, 4.13], [4.64, 0.2, 1.77], [0.92, 5.45, 4.22], [4.23, 3.31, 1.46], [0.94, 4.17, 2.27], [5.86, 4.15, 10.52], [3.0, 6.79, 4.18], [4.71, 5.13, 3.35], [8.45, 9.39, 3.25], [9.92, 6.65, 7.42], [10.14, 8.94, 9.03], [8.88, 7.82, 5.41], [8.27, 2.0, 8.13], [2.74, 9.46, 2.76], [2.79, 5.66, 1.44], [6.09, 2.07, 2.92], [7.46, 6.5, 3.98], [7.48, 2.3, 0.11], [0.72, 6.67, 9.27], [5.53, 10.09, 4.05], [1.27, 1.48, 9.73], [7.11, 4.52, 1.86], [5.24, 7.71, 2.97], [1.68, 6.46, 6.37], [9.78, 5.3, 5.14], [9.42, 6.68, 10.43], [5.78, 3.56, 8.13], [3.05, 0.5, 7.65], [9.88, 5.95, 2.58], [3.9, 6.31, 10.0], [5.34, 6.31, 0.81], [4.75, 9.23, 9.28], [3.75, 0.9, 4.43], [7.43, 1.26, 5.76], [9.51, 10.36, 6.15], [8.43, 0.86, 2.14], [5.55, 7.54, 5.71], [7.63, 7.73, 7.58], [3.3, 7.72, 7.74], [10.89, 0.15, 0.76], [3.84, 0.71, 10.3], [10.93, 2.9, 4.76], [8.47, 4.4, 9.04], [10.99, 4.28, 7.7], [3.08, 3.64, 10.13], [0.07, 8.54, 6.54], [3.51, 9.31, 5.91], [11.08, 4.52, 10.49], [1.17, 11.01, 5.64], [6.17, 1.21, 9.06], [9.91, 8.37, 1.53], [1.09, 8.5, 0.05]], "Ta": [[3.63, 7.23, 5.9], [10.19, 5.36, 9.02], [9.53, 10.5, 1.83], [2.68, 5.09, 3.24], [6.1, 6.06, 2.55], [4.26, 4.72, 0.14], [11.06, 6.68, 5.69], [8.34, 8.0, 0.11], [7.76, 2.76, 2.0], [3.92, 1.82, 2.65], [7.05, 0.53, 7.46], [9.26, 8.78, 7.4], [10.5, 4.27, 3.49], [4.54, 9.4, 2.6], [7.07, 3.09, 9.4], [9.0, 7.63, 3.3], [10.97, 9.92, 5.07], [3.51, 9.66, 7.97], [2.92, 1.83, 9.09], [7.23, 6.84, 5.97]]}}, "density": {"method": "The volume that VASP's r²SCAN+rVV10 gave after the learned potential's quench.", "known_error": "It was 4% from the measured density (root mean square) in 45 oxide glasses and dense films.", "g_per_cm3": 7.07}, "thermal_conductivity": {"method": "Calculated by the harmonic theory of Allen and Feldman, in r²SCAN+rVV10 without spin, by our plane-wave PAW DFT code. That relaxed the cell's atoms again at its volume, to 0.003 eV/Å, and found its force constants by perturbation theory, at 500 eV and Γ. They were interpolated to 4×4×4 wavevectors, with the long-ranged forces of the Born charges. A mode's diffusivity sums its couplings to the others by the heat flux, and we gave that sum's delta function a Gaussian's standard deviation of 1.1 meV, which is four spacings of the lower half of the modes. The modes have Bose–Einstein statistics, and the structure is frozen at every temperature. Anharmonicity, the long free paths of sound waves, any electrons' heat and a film's interfaces are left out.", "known_error": "It usually reads low, and it failed its check on films. For about 55 bulk oxide glasses at room temperature, it gave a median 0.8 of the measured value, and 0.65 to 1.1 for eight in ten. About a quarter of those were measured as diffusivities, which we multiplied by our own heat capacities. For 19 oxide and nitride films the median was 0.8 too, but that range was 0.5 to 1.6, and it predicted the changes between one laboratory's films no better than assuming none. In–Zn and In–Ga–Zn oxides read 0.45 to 0.75, and no oxide of Hf or Zr could be checked. Other temperatures are nearly unchecked, and the cold values can be much lower still, as Si₃N₄'s was at 100 K.", "cautions": ["Some of these results are doubtful; see the notes after them."], "at_300_k_w_per_m_k": 0.744, "along_x_y_and_z_at_300_k_w_per_m_k": [0.686, 0.794, 0.751], "by_temperature_w_per_m_k": {"100 K": 0.388, "150 K": 0.519, "200 K": 0.617, "250 K": 0.69, "300 K": 0.744, "400 K": 0.814, "500 K": 0.855, "600 K": 0.88}, "notes_on_the_results": {"cautions": ["In this cell, some interpolated modes away from Γ are imaginary, and are left out."]}}, "dielectric_response": {"method": "Perturbation theory in r²SCAN+rVV10 by our DFT code, on a shifted 2×2×2 mesh, with the ions' part from the harmonic modes at Γ. One soft mode can dominate that part in a cell.", "known_error": "These weren't themselves checked against measurements. In 356 oxide cells both constants were a median 2% above those of a method in VASP, whose static constant erred by about 25% against measured oxides. That one was 1.6 to 1.8 times too high for five of nine films with much La or Zr, and only 0.4 to 0.6 of the four highest measured constants, those of Nb₂O₅, SrTa₂O₆, LaLuO₃ and a bismuth borate.", "electronic_dielectric_constant": 4.13, "static_dielectric_constant": 23.7, "mean_born_charges_e": {"Al": 3.12, "La": 4.38, "O": -2.4, "Ta": 5.86}}, "run_times": ["r²SCAN+rVV10 relaxation, perturbation theory with a field and Allen–Feldman sums in our DFT code (100 atoms): 587 s on 16 vCPUs (AMD EPYC)."]}